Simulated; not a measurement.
{"formula": "WMo2Ru5", "space_group": "Fmm2", "property": "Mössbauer parameters", "of": {"nucleus": "99Ru"}, "method": {"name": "r²SCAN", "program": "dft", "known_error": "In our tests its isomer shifts missed 11 measured ones by 0.06 mm/s on average, of a range of 1.9."}, "notes": ["The parameters are for atoms at rest. Velocities are for the γ ray of 89.4 keV. The coupling is eQVzz, for the excited level's tabulated quadrupole moment Q of +231 mb (Stone, IAEA, INDC(NDS)-0833, 2021). A site's number counts its element's sites in the structure's order.", "The isomer shift is against Ru metal, from the density at the nucleus by a straight line that is fitted to the measured shifts of 11 sites. Four of those are complex ions, which we calculated in salts of our own choice. We haven't compared this nucleus's calculated couplings with measured ones.", "Spin–orbit coupling is left out, which can move the gradients at and beside W. In our tests it moved some heavy elements' by next to nothing, and Bi's in Bi₂Se₃ by over half.", "Where the asymmetry is near 1, the signs and Vzz's axis say little."], "values": {"sites": {"Ru1": {"isomer_shift_mm_per_s": 0.05, "quadrupole_coupling_mm_per_s": 0.2, "Vzz_1e21_V_per_m2": 2.61, "asymmetry": 0.03, "Vzz_axis": "along c"}, "Ru2": {"isomer_shift_mm_per_s": 0.06, "quadrupole_coupling_mm_per_s": -0.22, "Vzz_1e21_V_per_m2": -2.85, "asymmetry": 0.86, "Vzz_axis": "at 21° to its shortest bond (to W)"}, "Ru3": {"isomer_shift_mm_per_s": 0.05, "quadrupole_coupling_mm_per_s": 0.17, "Vzz_1e21_V_per_m2": 2.15, "asymmetry": 0.69, "Vzz_axis": "towards a neighbouring Ru"}}, "mean_isomer_shift_mm_per_s": 0.05}, "structure": {"cell": {"a": 5.524, "b": 8.81, "c": 9.415}, "sites": [["W", "4a", 0, 0, 0], ["Mo", "8c", 0, 0.2351, 0.3202], ["Ru", "4a", 0, 0, 0.4925], ["Ru", "8b", 0.25, 0.25, 0.0672], ["Ru", "8d", 0.2444, 0, 0.7457]], "relaxed_in": "r²SCAN", "starting_structure": "a calculated one from the Alexandria database"}, "ground_state": {"method": "r²SCAN", "program": "dft", "energy_above_hull_meV_per_atom": 29, "magnetic_order": "none"}, "notes_on_the_results": {"notes": ["By Löwdin's projections, Ru1's d orbitals hold 7.24 electrons, and dxy + dx²−y² − (dxz + dyz)/2 − dz² is +0.03, with z along the axis of Vzz; Ru2's d orbitals hold 7.25 electrons, and dxy + dx²−y² − (dxz + dyz)/2 − dz² is −0.02, with z along the axis of Vzz; Ru3's d orbitals hold 7.25 electrons, and dxy + dx²−y² − (dxz + dyz)/2 − dz² is +0.07, with z along the axis of Vzz. These counts move charge from anions to cations, so they compare only between sites with like neighbours, and to about 0.03 electron. A positive imbalance makes Vzz more positive, but uneven p orbitals, which aren't counted, often outweigh it."]}, "run_times": {"this_property": ["r²SCAN single point with electric field gradients, 2 runs (8 atoms): 26 s (12×12×12 k-mesh) and 47 s (16×16×16 k-mesh) on 16 vCPUs (AMD EPYC).", "r²SCAN single point (8 atoms, 768 k-points): 49 s on 4 vCPUs (AMD EPYC).", "Together these used 23 vCPU-minutes."]}}